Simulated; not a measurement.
{"formula": "LaAgSb2", "space_group": "P4/nmm", "property": "the elastic constants, and the bulk, shear and Young's moduli", "method": {"name": "small strains, starting from the crystal as relaxed in RPBE", "program": "our DFT code", "run_in": "RPBE", "as_run": ["Our DFT code strained the relaxed crystal, in RPBE."], "in_general": "The cell is strained slightly along each independent direction, its atoms are relaxed, and the elastic constants are read from the stresses, in the ground state's own method and magnetic order. The moduli are Hill's means for a dense polycrystal at 0 K. They say how a perfect crystal gives at first, and nothing of when it yields or breaks. Our DFT code, VASP or ABINIT gives the forces and stresses, and our own scripts fit the constants to them. Outside our DFT code they also relax the atoms, and they correct VASP's stress for its cutoff."}, "notes": ["Our DFT code strained the relaxed crystal, in RPBE."], "caution": "Some of these results are doubtful; see the notes after them.", "structure": {"origin_choice": 2, "cell": {"a": 4.468, "c": 11.124}, "sites": [["La", "2c", 0.25, 0.25, 0.2612], ["Ag", "2a", 0.75, 0.25, 0], ["Sb", "2b", 0.75, 0.25, 0.5], ["Sb", "2c", 0.25, 0.25, 0.8287]], "relaxed_in": "RPBE", "starting_structure": "a calculated one from the Materials Project"}, "values": {"bulk_modulus_in_GPa": 55, "shear_modulus_in_GPa": 27, "Young's_modulus_in_GPa": 70}, "notes_on_the_results": {"notes": ["Elastic constants in GPa (atoms relaxed under strains of about 2%, x along a and y in the plane of a and b): C₁₁ = 98.0, C₁₂ = 44.8, C₁₃ = 36.6, C₃₃ = 70.2, C₄₄ = 25.4, C₆₆ = 39.4.", "A polycrystal, by Hill's mean: bulk modulus 54.8 GPa, shear modulus 27.3 GPa, Young's modulus 70.3 GPa, Poisson's ratio 0.29.", "A strain moves atoms by up to 0.11 Å, so a constant may depend on the strain's size."]}, "run_times": {"this_calculation": ["Our DFT code, RPBE relaxation in a fixed cell for the elastic constants, 11 runs (8 atoms, 1,350 k-points): from 14 s (3 steps) to 3.4 min (9 steps) on 16 vCPUs, summing to 13 min.", "Our DFT code, RPBE single point for the elastic constants (8 atoms, 1,350 k-points): 16 s on 4 vCPUs (AMD EPYC).", "Together these used 3.5 vCPU-hours."]}}